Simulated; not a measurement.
{"material": "amorphous Al₅₈Si₄₂ oxide", "nominal_atomic_percent": {"Al": 21.4, "O": 63.1, "Si": 15.5}, "how_its_cells_were_made": "The learned potential PET-MAD-S 1.6 cooled 6 melts of about 102 atoms (starting temperature 3700 to 4200 K) at 81 to 92 K/ps, with its pressure corrected to DFT's, to 45% of their starting temperature, and then to 300 K in a few ps. VASP, in r²SCAN+rVV10 without spin, then relaxed each glass's atoms and volume at 0 K. Springs kept the hot anions from pairing. So fast a quench leaves more disorder than a real glass has, and the composition may really crystallise or unmix.", "cell": "Number 2 of 6. One cell's values scatter about the glass's.", "atoms_in_the_cell": {"Al": 22, "O": 65, "Si": 16}, "structure": {"method": "A learned potential's quench, last relaxed in r²SCAN+rVV10 by our DFT code.", "cubic_cell_side_angstrom": 10.796, "positions_angstrom": {"Al": [[2.93, 1.53, 1.27], [1.62, 8.49, 8.38], [6.08, 0.27, 2.34], [10.06, 2.15, 8.51], [6.85, 2.08, 5.03], [5.71, 5.82, 1.27], [0.34, 3.38, 5.43], [10.62, 8.48, 4.17], [5.43, 6.78, 9.52], [6.41, 3.66, 10.61], [4.94, 2.82, 2.63], [8.62, 10.57, 1.42], [7.29, 8.4, 2.76], [7.51, 9.14, 8.35], [8.98, 3.97, 7.2], [8.96, 3.95, 1.72], [0.59, 10.72, 1.8], [8.52, 10.09, 4.64], [9.41, 4.98, 10.17], [2.52, 9.31, 2.97], [5.75, 0.53, 10.47], [2.7, 3.47, 4.08]], "O": [[7.47, 4.94, 7.36], [7.19, 6.85, 1.42], [9.05, 5.07, 3.0], [10.49, 4.07, 0.67], [9.63, 1.9, 10.23], [4.72, 9.87, 10.49], [1.06, 9.53, 9.68], [5.33, 6.1, 2.93], [5.88, 5.26, 10.22], [9.19, 6.65, 10.47], [0.75, 9.17, 2.85], [5.86, 1.62, 3.61], [0.21, 8.75, 7.35], [2.23, 5.74, 6.69], [1.4, 4.64, 4.5], [8.92, 8.49, 3.79], [8.44, 1.18, 4.77], [0.97, 1.69, 1.11], [7.13, 0.51, 0.8], [7.54, 10.33, 3.09], [3.26, 2.33, 10.52], [7.43, 3.69, 4.7], [10.21, 10.0, 5.32], [10.23, 0.27, 8.22], [4.84, 7.25, 0.33], [0.97, 2.7, 9.45], [3.24, 6.4, 4.39], [2.91, 4.44, 8.89], [1.88, 6.9, 8.98], [2.36, 0.09, 2.14], [6.9, 7.58, 7.03], [5.11, 9.25, 6.39], [7.67, 9.73, 6.24], [4.4, 4.01, 4.15], [7.91, 6.23, 5.09], [9.88, 0.33, 2.72], [2.14, 2.58, 5.48], [3.07, 9.21, 4.59], [8.28, 8.86, 1.13], [3.12, 2.73, 2.57], [5.66, 9.27, 2.02], [6.4, 8.26, 4.32], [8.29, 2.31, 7.94], [10.71, 2.47, 4.01], [6.21, 1.77, 6.64], [8.06, 4.14, 0.22], [1.26, 0.43, 6.52], [6.1, 2.19, 9.54], [2.82, 9.1, 7.32], [8.58, 2.41, 2.37], [0.72, 7.19, 4.88], [9.7, 4.54, 5.6], [4.82, 1.22, 1.36], [9.0, 9.15, 9.26], [3.18, 8.47, 1.65], [3.73, 0.5, 5.95], [6.76, 0.01, 8.71], [10.16, 10.42, 0.42], [5.7, 3.89, 1.45], [9.8, 4.29, 8.69], [2.95, 1.99, 7.93], [10.52, 2.71, 6.91], [5.44, 5.83, 5.71], [4.36, 6.54, 8.22], [6.91, 7.88, 9.64]], "Si": [[2.86, 5.92, 8.19], [10.33, 9.99, 9.62], [3.59, 9.65, 6.04], [4.68, 5.66, 4.29], [0.06, 10.23, 6.82], [6.91, 6.04, 6.35], [0.13, 2.58, 0.08], [4.54, 8.77, 0.9], [2.54, 1.39, 6.5], [8.0, 7.59, 0.16], [2.6, 2.91, 9.2], [9.43, 1.69, 3.52], [8.52, 4.87, 4.49], [1.85, 6.11, 5.15], [6.46, 8.69, 5.82], [6.85, 1.58, 8.1]]}}, "density": {"method": "The volume that VASP's r²SCAN+rVV10 gave after the learned potential's quench.", "known_error": "It was 4% from the measured density (root mean square) in 45 oxide glasses and dense films.", "g_per_cm3": 2.75}, "thermal_conductivity": {"method": "Calculated by the harmonic theory of Allen and Feldman, in r²SCAN+rVV10 without spin, by our plane-wave PAW DFT code. That relaxed the cell's atoms again at its volume, to 0.003 eV/Å, and found its force constants by perturbation theory, at 500 eV and Γ. They were interpolated to 4×4×4 wavevectors, with the long-ranged forces of the Born charges. A mode's diffusivity sums its couplings to the others by the heat flux, and we gave that sum's delta function a Gaussian's standard deviation of 1.5 meV, which is four spacings of the lower half of the modes. The modes have Bose–Einstein statistics, and the structure is frozen at every temperature. Anharmonicity, the long free paths of sound waves, any electrons' heat and a film's interfaces are left out.", "known_error": "It usually reads low, and it failed its check on films. For about 55 bulk oxide glasses at room temperature, it gave a median 0.8 of the measured value, and 0.65 to 1.1 for eight in ten. About a quarter of those were measured as diffusivities, which we multiplied by our own heat capacities. For 19 oxide and nitride films the median was 0.8 too, but that range was 0.5 to 1.6, and it predicted the changes between one laboratory's films no better than assuming none. In–Zn and In–Ga–Zn oxides read 0.45 to 0.75, and no oxide of Hf or Zr could be checked. Other temperatures are nearly unchecked, and the cold values can be much lower still, as Si₃N₄'s was at 100 K.", "cautions": ["Some of these results are doubtful; see the notes after them."], "at_300_k_w_per_m_k": 1.09, "along_x_y_and_z_at_300_k_w_per_m_k": [0.974, 1.13, 1.18], "by_temperature_w_per_m_k": {"100 K": 0.472, "150 K": 0.704, "200 K": 0.876, "250 K": 1.0, "300 K": 1.09, "400 K": 1.22, "500 K": 1.29, "600 K": 1.34}, "notes_on_the_results": {"cautions": ["In this cell, some interpolated modes away from Γ are imaginary, and are left out."]}}, "dielectric_response": {"method": "Perturbation theory in r²SCAN+rVV10 by our DFT code, on a shifted 2×2×2 mesh, with the ions' part from the harmonic modes at Γ. One soft mode can dominate that part in a cell.", "known_error": "These weren't themselves checked against measurements. In 356 oxide cells both constants were a median 2% above those of a method in VASP, whose static constant erred by about 25% against measured oxides. That one was 1.6 to 1.8 times too high for five of nine films with much La or Zr, and only 0.4 to 0.6 of the four highest measured constants, those of Nb₂O₅, SrTa₂O₆, LaLuO₃ and a bismuth borate.", "electronic_dielectric_constant": 2.52, "static_dielectric_constant": 6.58, "mean_born_charges_e": {"Al": 2.77, "O": -1.72, "Si": 3.16}}, "run_times": ["r²SCAN+rVV10 relaxation, perturbation theory with a field and Allen–Feldman sums in our DFT code (103 atoms): 386 s on 16 vCPUs (AMD EPYC)."]}